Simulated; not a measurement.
{"formula": "InCrSnF6", "space_group": "P3m1", "property": "effective masses", "method": {"name": "r²SCAN+U+rVV10 without spin–orbit coupling or phonons, as the bare bands' conductivity masses, averaged over each edge's carriers at 300 K", "program": "The DFT code and BoltzTraP2 26.3.1"}, "notes": ["A carrier's mass is the harmonic mean over directions.", "The distance to the next band is the least at one k-point, among the states within 0.1 eV of the edge.", "A density-of-states mass is that of one band with both spins which would hold as many carriers.", "Spin–orbit coupling on its heavy atoms can change the masses markedly.", "The moments are held in their order, which a real crystal may have lost at 300 K. Another order, even of nearly the same energy, can halve or double a heavy mass.", "These masses can depend strongly on the U, and with the same U two codes differed by a quarter in one of our tests. Real carriers in such a crystal may hop as small polarons, which are left out.", "The remaining notes are on the crystal's structure and ground state.", "In our tests on five chlorides and bromides, the gap in r²SCAN with a U was up to 1.5 eV too narrow. We have tested no fluoride, whose gap may be several eV too narrow.", "r²SCAN+U+rVV10 can choose the wrong magnetic order, or give one to a crystal that really has none."], "caution": "Some of these results are doubtful; see the notes after them.", "structure": {"cell": {"a": 5.739, "c": 4.878}, "sites": [["In", "1a", 0, 0, 0], ["Cr", "1b", "1/3", "2/3", 0.4353], ["Sn", "1c", "2/3", "1/3", 0.5207], ["F", "3d", 0.1749, 0.8251, 0.6472], ["F", "3d", 0.5016, 0.4984, 0.2263]], "relaxed_in": "r²SCAN+U+rVV10 (U = 1 eV on Cr)", "starting_structure": "a calculated one from the Alexandria database"}, "values": {"electron_mass_mₑ": 1.7, "electron_masses_by_direction_mₑ": {"in the ab plane": 1.7, "along c": 1.7}, "electron_density_of_states_mass_mₑ": 1.5, "effective_density_of_conduction_states_at_300_K_per_cm3": 4.4e+19, "conduction_bottom_at": "H", "distance_to_the_next_conduction_band_of_its_spin_eV": 0.31, "distance_to_the_conduction_bottom_of_the_other_spin_eV": 0.85, "hole_mass_mₑ": 8.6, "hole_masses_by_direction_mₑ": {"in the ab plane": 8.0, "along c": 10}, "hole_density_of_states_mass_mₑ": 7.4, "effective_density_of_valence_states_at_300_K_per_cm3": 5.1e+20, "valence_top_at": "H", "distance_to_the_next_valence_band_of_its_spin_eV": 0.81, "distance_to_the_valence_top_of_the_other_spin_eV": 0.03}, "ground_state": {"method": "r²SCAN+U+rVV10", "program": "dft", "energy_above_hull_meV_per_atom": 69, "magnetic_order": "ferromagnetic", "kind_of_order_is_decided_in_this_method": false}, "notes_on_the_results": {"notes": ["The remaining notes are on the crystal's structure and ground state.", "The crystal's relaxation began in space group P3 with 9 atoms in the primitive cell, and ended within 0.03 Å of the higher symmetry of space group P3m1.", "The magnetic order is undecided, since the lowest states are too close to rank with confidence.", "The gap depends on the order: in r²SCAN+U+rVV10 and on the same k-points, another state, with opposed spins and no net moment, has a gap that is 0.14 eV wider."], "on_the_method": {"known_error": "We have no test on magnets or on bands as narrow as its holes', whose masses depend strongly on the functional and the U, and whose real carriers often hop as small polarons."}}, "run_times": {"this_property": ["r²SCAN+U+rVV10 single point with band energies, 6 runs (9 atoms, 392 k-points, spin-polarised): from 10 s (bands at 17 k-points) to 30 s (bands at 320 k-points) on 16 vCPUs (AMD EPYC), summing to 1.9 min.", "BoltzTraP2, band interpolation and Boltzmann transport (9 atoms, 4 bands, 303 irreducible k-points): 8 s on 4 vCPUs (Intel Xeon).", "Together these used 31 vCPU-minutes."]}}